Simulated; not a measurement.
{"formula": "HfTa5Ru6", "space_group": "Cmmm", "property": "Mössbauer parameters", "of": {"nucleus": "99Ru"}, "method": {"name": "r²SCAN", "program": "dft", "known_error": "In our tests its isomer shifts missed 11 measured ones by 0.06 mm/s on average, of a range of 1.9."}, "notes": ["The parameters are for atoms at rest. Velocities are for the γ ray of 89.4 keV. The coupling is eQVzz, for the excited level's tabulated quadrupole moment Q of +231 mb (Stone, IAEA, INDC(NDS)-0833, 2021). A site's number counts its element's sites in the structure's order.", "The isomer shift is against Ru metal, from the density at the nucleus by a straight line that is fitted to the measured shifts of 11 sites. Four of those are complex ions, which we calculated in salts of our own choice. We haven't compared this nucleus's calculated couplings with measured ones.", "Spin–orbit coupling is left out, which can move the gradients at and beside Hf and Ta. In our tests it moved some heavy elements' by next to nothing, and Bi's in Bi₂Se₃ by over half."], "values": {"sites": {"Ru1": {"isomer_shift_mm_per_s": -0.03, "quadrupole_coupling_mm_per_s": 0.28, "Vzz_1e21_V_per_m2": 3.56, "asymmetry": 0.36, "Vzz_axis": "along c"}, "Ru2": {"isomer_shift_mm_per_s": 0.0, "quadrupole_coupling_mm_per_s": 0.11, "Vzz_1e21_V_per_m2": 1.42, "asymmetry": 0.77, "Vzz_axis": "towards a neighbouring Ta"}}, "mean_isomer_shift_mm_per_s": -0.01}, "structure": {"cell": {"a": 4.363, "b": 13.075, "c": 6.713}, "sites": [["Hf", "2a", 0, 0, 0], ["Ta", "2d", 0, 0, 0.5], ["Ta", "4i", 0, 0.3262, 0], ["Ta", "4j", 0, 0.3347, 0.5], ["Ru", "4l", 0, 0.5, 0.2552], ["Ru", "8n", 0, 0.168, 0.2681]], "relaxed_in": "r²SCAN", "starting_structure": "a calculated one from the Alexandria database"}, "ground_state": {"method": "r²SCAN", "program": "dft", "energy_above_hull_meV_per_atom": 75, "magnetic_order": "none"}, "notes_on_the_results": {"notes": ["At Ru2, a coarser mesh of k-points changes the quadrupole coupling by 0.02 mm/s.", "By Löwdin's projections, Ru1's d orbitals hold 7.37 electrons, and dxy + dx²−y² − (dxz + dyz)/2 − dz² is −0.07, with z along the axis of Vzz; Ru2's d orbitals hold 7.34 electrons, and dxy + dx²−y² − (dxz + dyz)/2 − dz² is 0.00, with z along the axis of Vzz. These counts move charge from anions to cations, so they compare only between sites with like neighbours, and to about 0.03 electron. A positive imbalance makes Vzz more positive, but uneven p orbitals, which aren't counted, often outweigh it."]}, "run_times": {"this_property": ["r²SCAN single point with electric field gradients, 2 runs (12 atoms): 9 s (480 k-points) and 51 s (960 k-points) on 16 vCPUs.", "r²SCAN single point (12 atoms, 480 k-points): 12 s on 16 vCPUs (AMD EPYC).", "Together these used 19 vCPU-minutes."]}}